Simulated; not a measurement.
{"formula": "Rb2NaHgF6", "space_group": "I4/mmm", "property": "Bader charges", "method": {"name": "r²SCAN, with Bader's analysis of the density", "program": "our DFT code", "known_error": "In our tests on over 100 crystals, our DFT code's and VASP's mean charges of an element differed by 0.01 e in the median, and by about 0.3 e at most, in perchlorates, where our DFT code's match a calculation with all the electrons."}, "notes": ["Sites are numbered by element in the order of the structure's list, and are given only where an element's atoms differ by 0.05 e or more.", "A Bader charge is not an oxidation state: in a salt it's usually smaller, and in an alloy it also counts how the atoms share the space.", "Our own script averages the atoms' charges, and gives any maximum of the density on a bond between two like atoms of a non-metal or metalloid to those atoms.", "The values leave out spin–orbit coupling.", "The remaining notes are on the crystal's structure and ground state.", "r²SCAN can choose the wrong magnetic order, or give one to a crystal that really has none."], "caution": "The crystal's structure or ground state is in some doubt; see the notes after the results.", "structure": {"cell": {"a": 6.104, "c": 9.079}, "sites": [["Rb", "4d", 0, 0.5, 0.25], ["Na", "2a", 0, 0, 0], ["Hg", "2b", 0, 0, 0.5], ["F", "4e", 0, 0, 0.2435], ["F", "8h", 0.2581, 0.2581, 0]], "relaxed_in": "r²SCAN", "starting_structure": "a calculated one from the Alexandria database"}, "values": {"mean_charges_e": {"Rb": 0.91, "Na": 0.9, "Hg": 1.58, "F": -0.72}, "charges_of_unlike_sites_e": {"F1": -0.81, "F2": -0.67}, "mean_basin_volumes_Å3": {"Rb": 25.6, "Na": 7.5, "Hg": 15.1, "F": 15.9}}, "ground_state": {"method": "r²SCAN", "program": "our DFT code", "energy_above_hull_meV_per_atom": 0, "magnetic_order": "ferromagnetic", "kind_of_order_is_decided_in_this_method": false}, "notes_on_the_results": {"notes": ["The remaining notes are on the crystal's structure and ground state.", "The crystal's relaxation began in space group Fm-3m with 10 atoms in the primitive cell, and didn't keep that symmetry.", "The magnetic order is undecided, since the lowest states are too close to rank with confidence.", "The gap depends on the order: in r²SCAN and on the same k-points, another state, with opposed spins and no net moment, has a gap that is 0.20 eV wider.", "In r²SCAN, a gap as narrow as this crystal's is often half the real one, or less."]}, "run_times": {"this_property": ["Our DFT code, r²SCAN single point with Bader charges (10 atoms, 6×6×6 k-mesh, spin-polarised): 44 s on 4 vCPUs (Intel Xeon)."]}}